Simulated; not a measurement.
{"formula": "RhPdCu6", "space_group": "P4/mmm", "property": "orbital make-up of the electronic states", "method": {"name": "r²SCAN, with Löwdin's projections of the states", "program": "our DFT code", "known_error": "In our tests on 61 crystals, our DFT code and VASP agreed within 0.05 eV on a centre and 1 point on a share nine times in ten, but another choice of orbitals often changes a share by 10 to 60% of itself, and typically moves a centre by 0.1 eV, or by 0.3 for an early metal's d and 0.7 for a metal's p."}, "notes": ["Our DFT code projects the states on free atoms' orbitals, made orthogonal by Löwdin's method, and our own script averages over energy, so counts and shares are approximate.", "A shell's centre is the mean energy of the middle 80% of its filled states, over all its element's atoms, and its marks are the means around their 10% and 90% points. Its count includes its share of the bonds, so a formally empty shell has one too.", "Energies are from the Fermi level, and states are counted down to −12 eV. A shell may have gaps between its marks, so its centre is a mean and needn't be a level. Weight in a distant band can pull a mark far out, and the centre too.", "Densities of states are of both spins, and are converged to about 5%, except beside narrow peaks and in dips. Those at the Fermi level are averaged over about 0.1 eV, so beside a steep edge they take in its tail.", "The rest of the states lies in shells that aren't named, such as most elements' outer s, or in no orbital, as between the atoms. Most metals' empty p shells aren't projected on, so their neighbours' counts and shares take in part of that weight."], "structure": {"cell": {"a": 3.653, "c": 7.353}, "sites": [["Rh", "1a", 0, 0, 0], ["Pd", "1b", 0, 0, 0.5], ["Cu", "1c", 0.5, 0.5, 0], ["Cu", "1d", 0.5, 0.5, 0.5], ["Cu", "4i", 0, 0.5, 0.2481]], "relaxed_in": "r²SCAN", "starting_structure": "a calculated one from the Alexandria database"}, "values": {"filled_shells": {"Rh 4d": {"electrons_per_atom": 8.7, "centre_eV": -2.1, "lower_mark_eV": -4.6, "upper_mark_eV": -0.4}, "Pd 4d": {"electrons_per_atom": 9.5, "centre_eV": -2.97, "lower_mark_eV": -5.0, "upper_mark_eV": -1.0}, "Cu 3d": {"electrons_per_atom": 9.8, "centre_eV": -2.54, "lower_mark_eV": -4.2, "upper_mark_eV": -1.1}}, "states_at_the_fermi_level_per_eV_per_atom": 0.61, "mean_states_per_eV_per_atom_in_ranges_from_the_fermi_level": {"−1.5 to 0 eV": 1.58, "−0.3 to 0 eV": 0.71, "0 to 0.3 eV": 0.48, "0 to 1.5 eV": 0.26}, "shares_at_the_fermi_level_percent": {"Cu 3d": 34, "Rh 4d": 30, "Pd 4d": 7, "the rest": 30}, "states_at_the_fermi_level_per_eV_per_atom_of_its_element": {"Rh 4d": 1.46, "Pd 4d": 0.32, "Cu 3d": 0.27}}, "ground_state": {"method": "r²SCAN", "program": "our DFT code", "energy_above_hull_meV_per_atom": 26, "magnetic_order": "none"}, "notes_on_the_results": {"notes": ["Within 1.5 eV of the Fermi level the density of states, per eV and atom and averaged over about 0.1 eV, is highest (2.80) at −1.35 eV. Within 1.5 eV of the Fermi level it is lowest (0.17) at +1.15 eV."]}, "run_times": {"this_property": ["Our DFT code, r²SCAN single point with density of states (8 atoms, 500 k-points, 2,916-point k-mesh for the density of states): 47 s on 4 vCPUs (AMD EPYC)."]}}